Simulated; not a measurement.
{"material": "α-FeSi₂ on InGaP₂(001)", "family": "semiconductors under one contact", "design": {"semiconductor": "InGaP2", "face": "(001)", "contact": "alpha-FeSi2"}, "name": "α-FeSi₂ on InGaP₂(001)", "semiconductor": "InGaP2", "semiconductor_face": "(001)", "contact": "alpha-FeSi2", "contact_structure": "tetragonal", "contact_space_group": "P4/mmm", "spin": "none, so any magnetic order is left out", "terminating_element": null, "segregated_element": null, "method": "Periodic cells of alternating semiconductor and contact, each with two interfaces and its own orientation of the contact, which takes the strain. The learned potential PET-MAD chose each cell's endings and arrangement. Our DFT code then relaxed all but the semiconductor's middle in r²SCAN (PAW, 480 eV). A barrier joins r²SCAN's Fermi level to the bulk's HSE06 band edges through the electrostatic potential in that middle, with spin–orbit coupling in the valence edge. It and the interface energy are means of the cell's two interfaces. The interface energy is against the bulk semiconductor and the strained contact, whose strain energy is the learned potential's, at the chemical potentials given, which are in the middle of any range that is left free, and against the pure element for any added atoms. That with no reservoir has each cell at the potentials that favour it least, of those that the two crystals allow with the difference between the two mixed elements held as given. A relaxation has settled once its forces are under 0.12 eV/Å and the next step promises under 0.03 eV, or once they are under 0.35 eV/Å and two steps have gained under 0.03 eV.", "check_against_measurements": {"summary": "The calculated electron barriers were compared with 84 published values, for cleanly laid metals and a few silicides on 16 semiconductors, and their difference between two semiconductors under one contact was 0.42 eV off (root mean square), or 0.38 eV without two partly finished cases. Diamond, SiC, GaN and ZnO were then set aside, as their barriers had been 0.6 to 1.2 eV off in separate checks of changing the contact, and on the other eleven it was 0.30 eV off, against 0.58 eV for predicting none, with barriers that were 0.16 eV too low on average, and nearly 0.4 eV on ZnS, ZnTe and CdTe. The difference between two contacts on one III–V crystal was worse than predicting none, and so was that between two nitrides or other such compounds on Si or Ge. On Ge, counting a later comparison, six of the seven contacts that were calculated under 0.35 eV measure 0.49 to 0.60. The ordered alloys, InAs, GaSb, AlSb, AlP, BP, BAs, BeTe, CdSe, the polar faces of CdS, compound contacts on any of these but Si and Ge, hole barriers, interface energies and the effect of changing the face are unchecked.", "properties": {"electron barrier": {"bar": "missed, with an error in a change of 0.42 eV, against a bar of 0.40 and 1.50 for predicting no change, once two partly finished cases are counted", "least_change_taken_as_resolved": "0.45 eV"}}, "failed": {"a barrier's change between two contacts on one III–V crystal": "an error in a change of 0.22 eV, against a bar of 0.40 and 0.17 for predicting no change", "a barrier's change between two nitrides or other such compounds on Si or Ge": "an error in a change of 0.36 eV, against a bar of 0.40 and 0.26 for predicting no change"}}, "notes": ["with one cell, the barrier is that of the arrangement found, and another search could give a different one", "every interface is clean and at 0 K; the search lets the outer 3 to 4 Å of each crystal mix, which for a reactive metal can take up most or all of the contact, as that may be only 11 Å thick", "the search is short and can miss the lowest arrangement, and the barriers have no image lowering or band bending", "the k-mesh is shifted to leave out the zone's centre, so states at a band's very edge aren't sampled; a negative barrier means that the Fermi level lies in the band, and its size is rough", "VASP supplied the band edges' small steps from the k-mesh to the true extrema, and the spin–orbit shift", "the two mixed elements' chemical potentials differ as the energies of formation of InP and GaP do, or as nearly as the contact allows", "InGaP₂ is an ordered crystal, which stands for the alloy with equal parts"], "caution": "Some of these results are doubtful; see the notes after them.", "electron_barrier_eV": 0.96, "hole_barrier_eV": 0.77, "hse06_band_gap_eV": 1.73, "interface_energy_J_per_m2": 1.68, "interface_energy_with_no_reservoir_J_per_m2": 2.13, "values_are": "means over the cells", "cells_without_a_result": 0, "barrier_standard_error_eV": 0.16, "barrier_standard_error_is": "from the difference between a cell's two interfaces", "chemical_potentials_against_the_elements_eV": {"In": -0.35, "Ga": -0.64, "P": -0.35, "Fe": -0.32, "Si": -0.16}, "cells": [{"contact_face": "(001)", "contact_strains_percent": [-0.6, -0.6], "area_angstrom2": 64.1, "formula": "Fe36Ga15In16P33Si54", "electron_barrier_eV": 0.96, "hole_barrier_eV": 0.77, "interface_energy_J_per_m2": 1.68, "rough_electron_barriers_at_the_semiconductors_upper_and_lower_faces_from_the_field_in_its_middle_eV": [1.13, 0.8], "depth_of_the_deepest_atom_whose_bonding_differs_from_the_bulks_angstrom": 4.4, "k_mesh": [4, 4, 1], "largest_force_eV_per_angstrom": 0.075, "relaxation_settled": true, "thickest_mixed_layer_angstrom": 0.0, "contact_atoms": 90, "contact_atoms_over_3.6_angstrom_from_the_semiconductors": 60, "structure_from_the_learned_potential": {"lattice_angstrom": [[8.004, 0.0, 0.0], [0.0, 8.004, 0.0], [-1.622, -3.462, 39.086]], "species": ["Si", "Si", "Si", "Si", "Si", "Si", "Si", "Si", "Si", "Fe", "Fe", "Fe", "Fe", "Fe", "Fe", "Fe", "Fe", "Fe", "P", "P", "P", "P", "P", "In", "In", "In", "In", "P", "P", "P", "P", "Ga", "Ga", "Ga", "Ga", "P", "P", "P", "P", "In", "In", "In", "In", "P", "P", "P", "P", "Ga", "Ga", "Ga", "Ga", "P", "P", "P", "P", "In", "In", "In", "In", "P", "P", "P", "P", "Ga", "Ga", "Ga", "Ga", "P", "P", "P", "P", "In", "In", "In", "In", "Ga", "Ga", "Ga", "P", "P", "P", "P", "Fe", "Fe", "Fe", "Fe", "Fe", "Fe", "Fe", "Fe", "Fe", "Si", "Si", "Si", "Si", "Si", "Si", "Si", "Si", "Si", "Si", "Si", "Si", "Si", "Si", "Si", "Si", "Si", "Si", "Fe", "Fe", "Fe", "Fe", "Fe", "Fe", "Fe", "Fe", "Fe", "Si", "Si", "Si", "Si", "Si", "Si", "Si", "Si", "Si", "Si", "Si", "Si", "Si", "Si", "Si", "Si", "Si", "Si", "Fe", "Fe", "Fe", "Fe", "Fe", "Fe", "Fe", "Fe", "Fe", "Si", "Si", "Si", "Si", "Si", "Si", "Si", "Si", "Si"], "cartesian_positions_angstrom": [[1.818, 2.006, -14.298], [4.511, 2.008, -14.14], [4.528, 4.716, -14.128], [4.526, 7.303, -14.128], [7.134, 7.304, -14.126], [7.136, 4.714, -14.127], [7.152, 2.007, -14.132], [1.825, 4.702, -14.113], [1.824, 7.317, -14.113], [3.151, 3.327, -12.945], [3.151, 0.688, -12.944], [0.506, 0.685, -12.927], [0.508, 3.327, -12.93], [5.833, 3.402, -12.796], [5.831, 0.611, -12.795], [0.422, 6.008, -12.75], [3.227, 6.009, -12.748], [5.822, 6.008, -12.397], [1.836, 2.007, -11.733], [4.321, 4.458, -11.492], [4.322, 7.562, -11.49], [7.324, 7.555, -11.477], [7.329, 4.462, -11.479], [5.903, 2.005, -10.472], [1.901, 6.005, -10.431], [6.014, 6.006, -9.62], [1.968, 1.995, -9.296], [3.821, 6.009, -8.396], [7.708, 2.006, -8.35], [4.226, 2.006, -8.344], [0.183, 6.008, -8.342], [-0.015, -0.007, -7.021], [-0.013, 4.019, -7.022], [4.015, 7.967, -7.037], [4.014, 4.05, -7.038], [6.0, -0.022, -5.711], [6.0, 4.024, -5.712], [2.004, 8.026, -5.732], [2.005, 3.979, -5.732], [6.003, 6.003, -4.164], [6.003, 2.001, -4.164], [2.001, 6.003, -4.164], [2.001, 2.001, -4.164], [8.004, 6.003, -2.616], [0.0, 2.001, -2.616], [4.002, 6.003, -2.616], [4.002, 2.001, -2.616], [0.0, 0.0, -1.308], [0.0, 4.002, -1.308], [4.002, 8.004, -1.308], [4.002, 4.002, -1.308], [6.003, 0.0, 0.0], [6.003, 4.002, 0.0], [2.001, 8.004, 0.0], [2.001, 4.002, 0.0], [6.003, 6.003, 1.549], [6.003, 2.001, 1.549], [2.001, 6.003, 1.549], [2.001, 2.001, 1.549], [8.004, 6.003, 3.098], [0.0, 2.001, 3.098], [4.002, 6.003, 3.098], [4.002, 2.001, 3.098], [0.0, 0.0, 4.406], [0.0, 4.002, 4.406], [4.002, 8.004, 4.406], [4.002, 4.002, 4.406], [6.01, 0.016, 5.706], [6.018, 3.963, 5.824], [1.999, 8.061, 5.643], [1.986, 3.92, 5.72], [1.724, 6.018, 7.065], [6.458, 6.048, 7.227], [6.628, 1.924, 7.306], [1.536, 1.938, 7.327], [2.89, 6.516, 9.344], [0.223, 6.71, 9.417], [3.04, 3.9, 9.495], [5.739, 1.444, 9.684], [5.576, 6.384, 9.678], [2.649, 1.304, 9.669], [0.172, 3.848, 9.862], [4.246, 7.958, 10.673], [6.793, 7.902, 10.997], [4.216, 2.483, 11.026], [1.586, 7.924, 11.073], [4.24, 5.293, 11.1], [6.883, 5.239, 11.096], [1.517, 5.214, 11.109], [1.542, 2.577, 11.145], [6.886, 2.577, 11.155], [2.891, 6.597, 12.335], [0.199, 1.204, 12.345], [5.526, 3.897, 12.348], [0.199, 6.585, 12.359], [2.895, 3.904, 12.374], [5.531, 6.616, 12.382], [5.518, 1.198, 12.385], [2.916, 1.209, 12.385], [0.219, 3.93, 12.47], [5.54, 3.894, 14.708], [5.538, 1.217, 14.73], [5.542, 6.569, 14.729], [2.881, 3.894, 14.721], [2.886, 1.22, 14.729], [2.881, 6.567, 14.708], [0.209, 3.898, 14.765], [0.206, 1.216, 14.706], [0.206, 6.564, 14.718], [4.211, 2.558, 16.115], [4.21, 7.895, 16.124], [4.211, 5.23, 16.102], [1.545, 2.557, 16.119], [1.544, 7.895, 16.104], [1.546, 5.231, 16.125], [6.877, 2.557, 16.112], [6.878, 7.895, 16.116], [6.876, 5.23, 16.125], [5.543, 3.896, 17.49], [5.546, 1.228, 17.495], [5.543, 6.563, 17.497], [2.88, 3.896, 17.49], [2.876, 1.226, 17.494], [2.879, 6.564, 17.495], [0.209, 3.893, 17.494], [0.21, 1.226, 17.491], [0.211, 6.567, 17.492], [5.541, 3.881, 19.821], [5.542, 1.219, 19.824], [5.539, 6.552, 19.827], [2.878, 3.881, 19.822], [2.877, 1.219, 19.823], [2.879, 6.552, 19.827], [0.207, 3.879, 19.825], [0.208, 1.22, 19.824], [0.208, 6.553, 19.821], [4.209, 2.551, 21.205], [4.21, 7.889, 21.212], [4.21, 5.215, 21.213], [1.542, 2.55, 21.213], [1.546, 7.892, 21.198], [1.545, 5.212, 21.196], [6.876, 2.55, 21.214], [6.873, 7.892, 21.196], [6.873, 5.212, 21.195], [5.539, 3.88, 22.599], [5.539, 1.225, 22.599], [5.538, 6.554, 22.601], [2.88, 3.879, 22.598], [2.881, 1.226, 22.599], [2.884, 6.553, 22.599], [0.207, 3.876, 22.609], [0.207, 1.228, 22.61], [0.206, 6.554, 22.522]]}, "structure_relaxed_in_r2scan": {"lattice_angstrom": [[8.004, 0.0, 0.0], [0.0, 8.004, 0.0], [-1.642, -3.449, 39.18]], "species": ["Si", "Si", "Si", "Si", "Si", "Si", "Si", "Si", "Si", "Fe", "Fe", "Fe", "Fe", "Fe", "Fe", "Fe", "Fe", "Fe", "P", "P", "P", "P", "P", "In", "In", "In", "In", "P", "P", "P", "P", "Ga", "Ga", "Ga", "Ga", "P", "P", "P", "P", "In", "In", "In", "In", "P", "P", "P", "P", "Ga", "Ga", "Ga", "Ga", "P", "P", "P", "P", "In", "In", "In", "In", "P", "P", "P", "P", "Ga", "Ga", "Ga", "Ga", "P", "P", "P", "P", "In", "In", "In", "In", "Ga", "Ga", "Ga", "P", "P", "P", "P", "Fe", "Fe", "Fe", "Fe", "Fe", "Fe", "Fe", "Fe", "Fe", "Si", "Si", "Si", "Si", "Si", "Si", "Si", "Si", "Si", "Si", "Si", "Si", "Si", "Si", "Si", "Si", "Si", "Si", "Fe", "Fe", "Fe", "Fe", "Fe", "Fe", "Fe", "Fe", "Fe", "Si", "Si", "Si", "Si", "Si", "Si", "Si", "Si", "Si", "Si", "Si", "Si", "Si", "Si", "Si", "Si", "Si", "Si", "Fe", "Fe", "Fe", "Fe", "Fe", "Fe", "Fe", "Fe", "Fe", "Si", "Si", "Si", "Si", "Si", "Si", "Si", "Si", "Si"], "cartesian_positions_angstrom": [[1.845, 2.006, -14.329], [4.53, 2.006, -14.173], [4.551, 4.709, -14.159], [4.551, 7.307, -14.159], [7.154, 7.31, -14.156], [7.154, 4.707, -14.156], [7.184, 2.006, -14.166], [1.849, 4.693, -14.148], [1.849, 7.324, -14.148], [3.175, 3.321, -12.98], [3.175, 0.692, -12.979], [0.533, 0.689, -12.963], [0.533, 3.323, -12.965], [5.853, 3.39, -12.813], [5.853, 0.621, -12.816], [0.44, 6.008, -12.787], [3.257, 6.009, -12.796], [5.849, 6.008, -12.423], [1.859, 2.007, -11.729], [4.332, 4.449, -11.515], [4.332, 7.568, -11.515], [7.372, 7.564, -11.51], [7.373, 4.451, -11.51], [5.922, 2.005, -10.436], [1.922, 6.004, -10.38], [5.963, 6.008, -9.659], [1.958, 2.003, -9.282], [3.799, 6.006, -8.358], [7.695, 2.003, -8.357], [4.22, 2.004, -8.348], [0.132, 6.006, -8.348], [-0.032, -0.012, -7.026], [-0.032, 4.018, -7.026], [3.992, 7.978, -7.024], [3.992, 4.034, -7.024], [5.986, -0.019, -5.709], [5.985, 4.022, -5.709], [1.983, 8.029, -5.724], [1.983, 3.978, -5.724], [6.003, 6.003, -4.164], [6.003, 2.001, -4.164], [2.001, 6.003, -4.164], [2.001, 2.001, -4.164], [8.004, 6.003, -2.616], [0.0, 2.001, -2.616], [4.002, 6.003, -2.616], [4.002, 2.001, -2.616], [0.0, 0.0, -1.308], [0.0, 4.002, -1.308], [4.002, 8.004, -1.308], [4.002, 4.002, -1.308], [6.003, 0.0, 0.0], [6.003, 4.002, 0.0], [2.001, 8.004, 0.0], [2.001, 4.002, 0.0], [6.003, 6.003, 1.549], [6.003, 2.001, 1.549], [2.001, 6.003, 1.549], [2.001, 2.001, 1.549], [8.004, 6.003, 3.098], [0.0, 2.001, 3.098], [4.002, 6.003, 3.098], [4.002, 2.001, 3.098], [0.0, 0.0, 4.406], [0.0, 4.002, 4.406], [4.002, 8.004, 4.406], [4.002, 4.002, 4.406], [6.01, 0.016, 5.706], [6.013, 3.962, 5.803], [1.997, 8.077, 5.641], [1.998, 3.922, 5.723], [1.74, 6.03, 7.048], [6.455, 6.038, 7.207], [6.621, 1.931, 7.283], [1.484, 1.937, 7.328], [2.88, 6.486, 9.332], [0.225, 6.755, 9.385], [3.031, 3.904, 9.503], [5.734, 1.427, 9.679], [5.579, 6.383, 9.668], [2.662, 1.29, 9.652], [0.197, 3.854, 9.843], [4.236, 7.95, 10.641], [6.783, 7.886, 10.995], [4.209, 2.475, 11.03], [1.596, 7.908, 11.066], [4.229, 5.292, 11.1], [6.886, 5.227, 11.094], [1.508, 5.202, 11.14], [1.544, 2.571, 11.151], [6.889, 2.572, 11.15], [2.9, 6.598, 12.336], [0.196, 1.189, 12.33], [5.525, 3.891, 12.338], [0.187, 6.583, 12.35], [2.895, 3.894, 12.376], [5.527, 6.617, 12.382], [5.52, 1.186, 12.383], [2.925, 1.192, 12.381], [0.214, 3.915, 12.467], [5.54, 3.894, 14.709], [5.541, 1.224, 14.735], [5.542, 6.57, 14.733], [2.88, 3.893, 14.723], [2.883, 1.224, 14.732], [2.879, 6.569, 14.709], [0.208, 3.897, 14.765], [0.205, 1.22, 14.704], [0.202, 6.569, 14.713], [4.21, 2.56, 16.132], [4.209, 7.897, 16.146], [4.209, 5.231, 16.117], [1.543, 2.559, 16.134], [1.542, 7.896, 16.116], [1.542, 5.232, 16.133], [6.876, 2.56, 16.129], [6.877, 7.896, 16.13], [6.876, 5.232, 16.138], [5.542, 3.896, 17.514], [5.546, 1.228, 17.518], [5.542, 6.561, 17.518], [2.876, 3.897, 17.514], [2.872, 1.226, 17.517], [2.874, 6.562, 17.514], [0.208, 3.894, 17.519], [0.208, 1.226, 17.514], [0.209, 6.566, 17.513], [5.542, 3.89, 19.851], [5.543, 1.228, 19.852], [5.541, 6.558, 19.852], [2.877, 3.89, 19.852], [2.875, 1.227, 19.852], [2.877, 6.56, 19.851], [0.207, 3.888, 19.854], [0.207, 1.228, 19.852], [0.207, 6.561, 19.844], [4.209, 2.558, 21.241], [4.209, 7.897, 21.24], [4.209, 5.224, 21.245], [1.542, 2.558, 21.248], [1.544, 7.897, 21.233], [1.544, 5.223, 21.231], [6.875, 2.558, 21.249], [6.874, 7.898, 21.231], [6.874, 5.222, 21.232], [5.54, 3.89, 22.652], [5.54, 1.226, 22.652], [5.537, 6.56, 22.652], [2.878, 3.889, 22.65], [2.878, 1.226, 22.65], [2.884, 6.56, 22.649], [0.207, 3.885, 22.663], [0.207, 1.231, 22.662], [0.206, 6.56, 22.579]]}}], "notes_on_the_results": {"notes": ["the search could add or remove atoms at the chemical potentials given, as if from a reservoir, and the interface energy includes what that gained; had the two crystals been their only source, with pure elements left over or the alloy's proportions shifted, the same cells would give 2.13 J/m², or less if those elements reacted in turn", "along (001) this ordered alloy is a stack of pure planes, and the search tried only three of each face's four endings, so which parent compound's layer meets the contact, and a surplus of up to a plane, may come from that limit or from only a slight preference"]}, "run_times": ["structure search with the learned potential PET-MAD, 3 runs (148 to 171 atoms): 732 to 843 s each on 16 vCPUs (AMD EPYC, Intel Xeon).", "r²SCAN relaxation in our DFT code (154 atoms): 131 s on 16 vCPUs (AMD EPYC).", "r²SCAN single point in our DFT code (154 atoms): 636 s on 16 vCPUs (AMD EPYC)."]}